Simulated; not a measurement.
{"formula": "BaAu4In6", "space_group": "P-6m2", "property": "electric field gradients and quadrupole couplings", "method": {"name": "r²SCAN", "program": "dft", "known_error": "These runs use's own PAW data, which differ from the ground state's."}, "notes": ["The gradients are for atoms at rest. Vzz is the tensor's principal value of largest size. A coupling is the size of eQVzz/h, for the isotope's tabulated quadrupole moment Q (Stone, IAEA, INDC(NDS)-0833, 2021). A site's number counts its element's sites in the structure's order.", "Spin–orbit coupling is left out, which can move the gradients at and beside Au and In. In our tests it moved some heavy elements' by next to nothing, and Bi's in Bi₂Se₃ by over half.", "At Ba, In1 and In2, a coarser mesh of k-points may change the gradient by up to a quarter, or by 0.04 × 10²¹ V/m² where it is small."], "caution": "Some of these results are doubtful; see the notes after them.", "structure": {"cell": {"a": 8.138, "c": 4.509}, "sites": [["Ba", "1a", 0, 0, 0], ["Au", "1c", "1/3", "2/3", 0], ["Au", "3k", 0.7989, 0.2011, 0.5], ["In", "3j", 0.536, 0.464, 0], ["In", "3k", 0.1996, 0.8004, 0.5]], "relaxed_in": "r²SCAN", "starting_structure": "a calculated one from the Alexandria database"}, "values": {"sites": {"Ba": {"Vzz_1e21_V_per_m2": -4.38, "asymmetry": 0.0, "isotope": "137Ba", "quadrupole_coupling_size_MHz": 25.0, "highest_NQR_line_MHz": 12.5}, "Au1": {"Vzz_1e21_V_per_m2": -2.73, "asymmetry": 0.0, "Vzz_axis": "along c", "isotope": "197Au", "quadrupole_coupling_size_MHz": 36.1, "highest_NQR_line_MHz": 18.1}, "Au2": {"Vzz_1e21_V_per_m2": 4.02, "asymmetry": 0.71, "Vzz_axis": "at right angles to c", "isotope": "197Au", "quadrupole_coupling_size_MHz": 53.1, "highest_NQR_line_MHz": 28.7}, "In1": {"Vzz_1e21_V_per_m2": -2.37, "asymmetry": 0.84, "isotope": "115In", "quadrupole_coupling_size_MHz": 44.3, "highest_NQR_line_MHz": 6.95}, "In2": {"Vzz_1e21_V_per_m2": 3.63, "asymmetry": 0.09, "isotope": "115In", "quadrupole_coupling_size_MHz": 67.7, "highest_NQR_line_MHz": 11.3}}}, "ground_state": {"method": "r²SCAN", "program": "dft", "energy_above_hull_meV_per_atom": 20, "magnetic_order": "none"}, "notes_on_the_results": {"notes": ["At Au2, a coarser mesh of k-points changes the gradient by 18%.", "By Löwdin's projections in the DFT code, Au1's d orbitals hold 9.58 electrons, and dxy + dx²−y² − (dxz + dyz)/2 − dz² is +0.01, with z along the axis of Vzz; Au2's d orbitals hold 9.65 electrons, and dxy + dx²−y² − (dxz + dyz)/2 − dz² is −0.04, with z along the axis of Vzz. These counts move charge from anions to cations, so they compare only between sites with like neighbours, and to about 0.03 electron. A positive imbalance makes Vzz more positive, but uneven p orbitals, which aren't counted, often outweigh it.", "The gradient at Au1 and Au2 is less sure than the known error says. Those of linear gold(I) were 11 to 38% too small, and those of square-planar gold(III) up to 1.9 mm/s off, most of all where the measured one is near zero.", "Where the asymmetry is near 1, Vzz's sign and axis say little."]}, "run_times": {"this_property": ["r²SCAN single point with electric field gradients (11 atoms, 896 k-points): 96 s on 4 vCPUs (Intel Xeon).", "r²SCAN single point with electric field gradients on a coarser k-mesh as a check (11 atoms, 396 k-points): 30 s on 4 vCPUs (Intel Xeon).", "r²SCAN single point (11 atoms, 396 k-points): 54 s on 4 vCPUs (AMD EPYC).", "Together these used 12 vCPU-minutes."]}}